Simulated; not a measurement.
{"formula": "NaLiLa2S4", "space_group": "Imma", "property": "relaxed structure and formation energy", "method": {"name": "r²SCAN", "program": "dft", "known_error": "On compounds other than oxides and halides in our tests, it missed measured formation enthalpies by 0.06 eV per atom and volumes by 1.6% on average. Its competing phases and elements may have used any of our builds. Put on one zero, their energies agreed within 0.13 meV per atom in nine of ten, but about one magnetic run in fifty ended in another state."}, "notes": ["A learned potential took the relaxation's first steps, and DFT finished it. No distortion of lower symmetry was looked for, except any that an order of spins or orbitals brings, so the crystal may be unstable against one.", "The hull is built from a list of measured and predicted phases of these elements, in the same method. Most of those were relaxed by a learned potential and then loosely by DFT, which in a few left the potential's cell as it was.", "A label such as La1 counts that element's sites, in the structure's order.", "Our list of phases has no other structure of this formula, so none was compared.", "The gap in r²SCAN is typically 20 to 30% too narrow, by our tests."], "structure": {"cell": {"a": 8.23, "b": 8.284, "c": 11.689}, "sites": [["Na", "4c", 0.25, 0.25, 0.25], ["Li", "4a", 0, 0, 0], ["La", "4b", 0, 0, 0.5], ["La", "4d", 0.25, 0.25, 0.75], ["S", "8h", 0, 0.0068, 0.7479], ["S", "8i", 0.2474, 0.25, 0.5031]], "relaxed_in": "r²SCAN", "before_relaxation": {"source": "a calculated one from the Alexandria database", "space_group": "Imma", "cell": {"a": 8.23, "b": 8.299, "c": 11.7}, "sites": [["Na", "4c", 0.25, 0.25, 0.25], ["Li", "4a", 0, 0, 0], ["La", "4b", 0, 0, 0.5], ["La", "4d", 0.25, 0.25, 0.75], ["S", "8h", 0, 0.008, 0.7477], ["S", "8i", 0.247, 0.25, 0.5037]]}}, "values": {"formation_energy_eV_per_atom": -2.09, "energy_above_hull_meV_per_atom": 50, "cohesive_energy_eV_per_atom": 4.88, "band_gap_eV": 2.7, "gap_is_direct": true, "least_direct_gap_eV": 2.7, "density_g_per_cm3": 3.63, "volume_Å3_per_atom": 24.91, "magnetic_order": "none", "dimensions_of_bonding": 3, "is_polar": false, "nearest_neighbours_Å": {"La–S": 2.88, "Li–S": 2.93, "Na–S": 2.96}, "neighbours": {"Na": "6 S at 2.96 Å [NaS₆ octahedron]", "Li": "6 S (4 at 2.93 and 2 at 2.95 Å) [LiS₆ octahedron]", "La1": "6 S at 2.90 Å [LaS₆ octahedron]", "La2": "6 S (4 at 2.88 and 2 at 2.89 Å) [LaS₆ octahedron]", "S1": "3 La (2 at 2.88 and 1 at 2.90 Å), 1 Li at 2.95 Å and 2 Na at 2.96 Å", "S2": "3 La (1 at 2.89 and 2 at 2.90 Å), 2 Li at 2.93 Å and 1 Na at 2.96 Å"}, "lowest_mixture_of_other_formulas": [{"formula": "LiLaS2", "space_group": "P2_1/c", "share_of_atoms": 0.5, "formation_energy_eV_per_atom": -2.147, "structure_is_from": "Alexandria"}, {"formula": "NaLaS2", "space_group": "R-3m", "share_of_atoms": 0.5, "formation_energy_eV_per_atom": -2.131, "structure_is_from": "the Materials Project"}], "energy_above_that_mixture_meV_per_atom": 50}, "notes_on_the_results": {"notes": ["Through its 6 S, Na shares edges with 2 Na, 4 Li and 6 La, and corners with 6 La. Through its 6 S, Li shares edges with 4 Na, 2 Li and 6 La, and corners with 6 La. Through its 6 S, La1 shares edges with 4 Na, 2 Li and 6 La, and corners with 6 Li. Through its 6 S, La2 shares edges with 2 Na, 4 Li and 6 La, and corners with 6 Na.", "The formation energy is relative to bcc Na, bcc Li, double hcp La and orthorhombic S₈.", "No moments survive from a start with parallel spins.", "The band gap is direct, at Γ."]}, "run_times": {"relaxation_and_ground_state": ["The learned potential PET-MAD, first guess at the structure, which DFT may not use (16 atoms): 7 s on 4 vCPUs (AMD EPYC).", "r²SCAN single point (16 atoms, 3×3×3 k-mesh, spin-polarised): 22 s on 4 vCPUs (Intel Xeon).", "r²SCAN relaxation (16 atoms, 3×3×3 k-mesh, 6 steps): 26 s on 4 vCPUs (Intel Xeon).", "r²SCAN relaxation (16 atoms, 5×5×5 k-mesh, 2 steps): 13 s on 16 vCPUs (Intel Xeon).", "r²SCAN single point with band energies (16 atoms, 3×3×3 k-mesh, bands at 55 k-points): 7 s on 16 vCPUs (Intel Xeon).", "r²SCAN single point with band energies (16 atoms, 3×3×3 k-mesh, bands at 4 k-points): 17 s on 4 vCPUs (Intel Xeon).", "Together these used 10 vCPU-minutes."]}}